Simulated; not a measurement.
{"material": "NiAs₂ on AlGaN₂(000-1)", "family": "contacts to nitride semiconductors", "design": {"semiconductor": "AlGaN2", "face": "(000-1)", "contact": "NiAs2"}, "name": "NiAs₂ on AlGaN₂(000-1)", "semiconductor": "AlGaN2", "semiconductor_face": "(000-1)", "contact": "NiAs2", "contact_structure": "relaxed from COD 9012572", "contact_space_group": "Pnnm", "spin": "none, so any magnetic order is left out", "terminating_element": null, "segregated_element": null, "method": "Periodic cells of alternating semiconductor and contact, each with two interfaces and its own orientation of the contact, which takes the strain. The learned potential PET-MAD chose each cell's endings and arrangement. Our DFT code then relaxed all but the semiconductor's middle in r²SCAN (PAW, 480 eV). A barrier joins r²SCAN's Fermi level to the bulk's HSE06 band edges through the electrostatic potential in that middle, with spin–orbit coupling in the valence edge. It is the named face's, and the interface energy is the mean of that face's and the opposite one's. The interface energy is against the bulk semiconductor and the strained contact, whose strain energy is the learned potential's, at the chemical potentials given, which are in the middle of any range that is left free, and against the pure element for any added atoms. That with no reservoir has each cell at the potentials that favour it least, of those that the two crystals allow with the difference between the two mixed elements held as given. A relaxation has settled once its forces are under 0.12 eV/Å and the next step promises under 0.03 eV, or once they are under 0.35 eV/Å and two steps have gained under 0.03 eV.", "check_against_measurements": {"summary": "This method failed its comparison with measurements on such contacts. Against published electron barriers of 13 contacts on GaN and AlN, it was 1.16 eV off (root mean square), though studies of n-type and p-type layers differ by more than that among themselves. Within one study, the difference between two contacts was 1.00 eV off, which is worse than the 0.42 eV of predicting none. AlGaN₂, BN, most compounds and interface energies are unchecked. That comparison came before the search was made to favour stoichiometric faces, and a rerun of most of its cases was still worse than predicting none. The calculated gaps of GaN and AlN are 3.15 and 5.61 eV, against a measured 3.43 (Liu et al., MRS Proceedings) and 6.02 (Physical Review B 82, 075208, 2010). So these values are this method's, and aren't known to be a real contact's.", "properties": {}}, "notes": ["across this face the ordered alloy is a stack of pure planes, and each face is tried with only three of its four endings, so which parent compound's layer the contact meets, and a surplus of up to a plane, needn't be a preference", "on this polar face the barrier is rough, as the potential's slope in the semiconductor's middle is followed in a straight line to the face", "arsenic's chemical potential is against its layers as r²SCAN relaxed them, which lie much further apart than in grey arsenic", "every interface is clean and at 0 K; the search lets the outer 3 to 4 Å of each crystal mix, which for a reactive metal can take up most or all of the contact, as that may be only 11 Å thick", "the search is short and can miss the lowest arrangement, and the barriers have no image lowering or band bending", "the k-mesh is shifted to leave out the zone's centre, so states at a band's very edge aren't sampled; a negative barrier means that the Fermi level lies in the band, and its size is rough", "VASP supplied the band edges' small steps from the k-mesh to the true extrema, and the spin–orbit shift", "the two mixed elements' chemical potentials differ as the energies of formation of AlN and GaN do, or as nearly as the contact allows", "in choosing the cells, any more or less N than a stoichiometric face has was priced at whichever end of the semiconductor's range of chemical potentials favours it least", "AlGaN₂ is an ordered crystal, which stands for the alloy with equal parts", "the search could add or remove outer atoms, so the element that meets the contact needn't be the one that usually ends this face"], "electron_barrier_eV": 2.05, "hole_barrier_eV": 2.14, "hse06_band_gap_eV": 4.18, "interface_energy_J_per_m2": 2.04, "interface_energy_with_no_reservoir_J_per_m2": 2.11, "values_are": "means over the cells", "cells_without_a_result": 0, "barrier_standard_error_eV": 0.16, "barrier_standard_error_is": "from the 0.27 eV by which such a contact's cells usually scatter", "chemical_potentials_against_the_elements_eV": {"Al": -2.6, "Ga": -0.65, "N": -0.65, "Ni": -0.42, "As": -0.21}, "cells": [{"contact_face": "(101)", "contact_strains_percent": [6.0, -5.6], "area_angstrom2": 34.3, "formula": "Al20As19Ga16N36Ni10", "electron_barrier_eV": 1.85, "hole_barrier_eV": 2.33, "interface_energy_J_per_m2": 1.82, "rough_electron_barrier_at_the_opposite_face_eV": 1.16, "k_mesh": [6, 4, 1], "largest_force_eV_per_angstrom": 0.074, "relaxation_settled": true, "thickest_mixed_layer_angstrom": 0.0, "contact_atoms": 29, "contact_atoms_over_3.6_angstrom_from_the_semiconductors": 19, "structure_from_the_learned_potential": {"lattice_angstrom": [[4.718, 2.724, 0.0], [-3.145, 5.448, 0.0], [0.658, 1.343, 37.113]], "species": ["As", "As", "As", "As", "Ni", "Ni", "As", "As", "Al", "Al", "Al", "N", "N", "N", "N", "Al", "Ga", "Ga", "Ga", "Ga", "N", "N", "N", "N", "Al", "Al", "Al", "Al", "N", "N", "N", "N", "Ga", "Ga", "Ga", "Ga", "N", "N", "N", "N", "Al", "Al", "Al", "Al", "N", "N", "N", "N", "Ga", "Ga", "Ga", "Ga", "N", "N", "N", "N", "Al", "Al", "Al", "Al", "N", "N", "N", "N", "Ga", "Ga", "Ga", "Ga", "N", "N", "N", "N", "Al", "Al", "Al", "Al", "N", "N", "N", "N", "As", "As", "Ni", "Ni", "As", "As", "As", "Ni", "Ni", "As", "As", "As", "As", "Ni", "Ni", "As", "As", "As", "As", "Ni", "Ni"], "cartesian_positions_angstrom": [[2.671, 2.664, -15.485], [2.306, 6.086, -15.492], [-0.031, 1.968, -13.689], [-0.476, 5.374, -13.565], [2.163, 2.268, -13.184], [-1.765, 3.525, -13.195], [1.265, 7.902, -12.747], [1.64, 4.502, -12.606], [3.094, 5.463, -10.495], [1.612, 2.744, -10.53], [-3.15, 5.461, -10.372], [1.619, 0.905, -9.98], [-0.015, 3.588, -9.946], [3.144, 3.662, -9.878], [1.564, 6.365, -9.852], [0.054, 5.405, -10.458], [3.139, 3.645, -7.904], [-0.005, 3.614, -7.934], [1.59, 0.911, -7.937], [1.574, 6.354, -7.884], [-0.004, 5.432, -7.291], [4.726, 2.737, -7.294], [1.572, 2.719, -7.292], [3.148, 5.452, -7.266], [-1.569, 2.725, -5.363], [-0.001, 5.443, -5.374], [0.004, 0.004, -5.377], [1.574, 2.721, -5.374], [1.57, 6.357, -4.824], [-1.57, 6.354, -4.82], [3.146, 3.63, -4.821], [0.004, 3.631, -4.817], [1.573, 6.356, -2.846], [-1.573, 6.356, -2.846], [3.145, 3.632, -2.846], [0.0, 3.632, -2.846], [-1.573, 2.724, -2.178], [0.0, 5.448, -2.178], [0.0, 0.0, -2.178], [1.573, 2.724, -2.178], [-1.573, 2.724, -0.286], [0.0, 5.448, -0.286], [0.0, 0.0, -0.286], [1.573, 2.724, -0.286], [1.573, 6.356, 0.286], [-1.573, 6.356, 0.286], [3.145, 3.632, 0.286], [0.0, 3.632, 0.286], [1.573, 6.356, 2.252], [-1.573, 6.356, 2.252], [3.145, 3.632, 2.252], [0.0, 3.632, 2.252], [-1.573, 2.724, 2.919], [0.0, 5.448, 2.919], [0.0, 0.0, 2.919], [1.573, 2.724, 2.919], [-1.573, 2.726, 4.806], [0.002, 5.447, 4.809], [0.002, 0.001, 4.811], [1.574, 2.724, 4.813], [1.572, 6.355, 5.392], [-1.569, 6.353, 5.392], [3.147, 3.637, 5.388], [-0.003, 3.63, 5.39], [3.15, 3.653, 7.342], [-0.01, 3.627, 7.348], [-1.558, 6.347, 7.35], [1.566, 6.352, 7.35], [1.582, 2.728, 7.989], [-0.003, 0.005, 8.008], [0.007, 5.431, 8.035], [3.133, 5.459, 8.051], [1.547, 2.749, 9.852], [1.561, 8.14, 9.882], [0.058, 5.392, 9.94], [-1.594, 2.796, 9.963], [-1.554, 6.343, 10.376], [3.144, 3.658, 10.461], [0.021, 3.578, 10.52], [1.528, 6.393, 10.548], [1.767, 1.186, 12.232], [3.345, 3.686, 12.372], [0.171, 2.942, 12.458], [0.964, 6.81, 12.493], [-1.579, 4.343, 13.185], [0.714, 3.092, 14.743], [0.379, 6.585, 14.768], [2.903, 3.344, 15.474], [-0.976, 4.74, 15.393], [2.381, 5.654, 15.928], [0.41, 0.916, 15.917], [-0.38, 5.0, 17.65], [2.386, 2.97, 17.714], [1.836, 5.273, 18.232], [1.041, 1.183, 18.234], [1.276, 7.566, 18.832], [-0.662, 2.834, 18.811], [1.666, 1.444, 20.516], [1.308, 4.867, 20.513], [0.735, 7.162, 21.117], [-0.046, 3.085, 21.092]]}, "structure_relaxed_in_r2scan": {"lattice_angstrom": [[4.718, 2.724, 0.0], [-3.145, 5.448, 0.0], [0.764, 1.357, 37.166]], "species": ["As", "As", "As", "As", "Ni", "Ni", "As", "As", "Al", "Al", "Al", "N", "N", "N", "N", "Al", "Ga", "Ga", "Ga", "Ga", "N", "N", "N", "N", "Al", "Al", "Al", "Al", "N", "N", "N", "N", "Ga", "Ga", "Ga", "Ga", "N", "N", "N", "N", "Al", "Al", "Al", "Al", "N", "N", "N", "N", "Ga", "Ga", "Ga", "Ga", "N", "N", "N", "N", "Al", "Al", "Al", "Al", "N", "N", "N", "N", "Ga", "Ga", "Ga", "Ga", "N", "N", "N", "N", "Al", "Al", "Al", "Al", "N", "N", "N", "N", "As", "As", "Ni", "Ni", "As", "As", "As", "Ni", "Ni", "As", "As", "As", "As", "Ni", "Ni", "As", "As", "As", "As", "Ni", "Ni"], "cartesian_positions_angstrom": [[2.572, 2.761, -15.502], [2.208, 6.165, -15.52], [-0.104, 2.046, -13.715], [-0.54, 5.463, -13.664], [2.082, 2.37, -13.185], [-1.84, 3.622, -13.254], [1.2, 7.982, -12.767], [1.537, 4.624, -12.591], [3.097, 5.462, -10.501], [1.628, 2.711, -10.594], [-3.14, 5.459, -10.389], [1.638, 0.882, -9.964], [0.001, 3.561, -9.936], [3.145, 3.656, -9.886], [1.576, 6.375, -9.832], [0.088, 5.383, -10.463], [3.141, 3.641, -7.93], [0.006, 3.599, -7.953], [1.601, 0.902, -7.96], [1.581, 6.356, -7.891], [0.006, 5.421, -7.285], [4.73, 2.74, -7.284], [1.582, 2.708, -7.285], [3.154, 5.446, -7.259], [-1.566, 2.721, -5.37], [0.002, 5.437, -5.382], [0.006, 0.003, -5.383], [1.577, 2.716, -5.382], [1.573, 6.355, -4.816], [-1.567, 6.35, -4.811], [3.147, 3.627, -4.811], [0.007, 3.626, -4.808], [1.573, 6.356, -2.846], [-1.573, 6.356, -2.846], [3.145, 3.632, -2.846], [0.0, 3.632, -2.846], [-1.573, 2.724, -2.178], [0.0, 5.448, -2.178], [0.0, 0.0, -2.178], [1.573, 2.724, -2.178], [-1.573, 2.724, -0.286], [0.0, 5.448, -0.286], [0.0, 0.0, -0.286], [1.573, 2.724, -0.286], [1.573, 6.356, 0.286], [-1.573, 6.356, 0.286], [3.145, 3.632, 0.286], [0.0, 3.632, 0.286], [1.573, 6.356, 2.252], [-1.573, 6.356, 2.252], [3.145, 3.632, 2.252], [0.0, 3.632, 2.252], [-1.573, 2.724, 2.919], [0.0, 5.448, 2.919], [0.0, 0.0, 2.919], [1.573, 2.724, 2.919], [-1.578, 2.719, 4.81], [-0.003, 5.439, 4.812], [-0.004, -0.008, 4.815], [1.569, 2.716, 4.818], [1.567, 6.347, 5.39], [-1.574, 6.344, 5.382], [3.143, 3.63, 5.384], [-0.009, 3.622, 5.384], [3.144, 3.639, 7.345], [-0.021, 3.614, 7.347], [-1.567, 6.326, 7.342], [1.561, 6.335, 7.356], [1.571, 2.705, 7.958], [-0.009, -0.011, 8.0], [-0.003, 5.418, 8.024], [3.129, 5.443, 8.05], [1.531, 2.721, 9.822], [1.547, 8.118, 9.885], [0.045, 5.379, 9.94], [-1.594, 2.77, 9.982], [-1.573, 6.328, 10.379], [3.119, 3.618, 10.426], [0.029, 3.57, 10.489], [1.523, 6.369, 10.53], [1.679, 1.111, 12.26], [3.017, 3.465, 12.345], [0.447, 3.185, 12.458], [0.943, 6.707, 12.493], [-1.508, 4.249, 13.21], [0.795, 3.203, 14.775], [0.418, 6.63, 14.798], [2.979, 3.411, 15.501], [-0.936, 4.806, 15.425], [2.422, 5.728, 15.952], [0.472, 1.017, 15.936], [-0.353, 5.07, 17.685], [2.435, 3.039, 17.73], [1.859, 5.353, 18.26], [1.074, 1.267, 18.256], [1.298, 7.657, 18.852], [-0.641, 2.912, 18.831], [1.688, 1.508, 20.548], [1.331, 4.94, 20.54], [0.752, 7.244, 21.133], [-0.024, 3.166, 21.112]]}}, {"contact_face": "(010)", "contact_strains_percent": [6.3, -4.6], "area_angstrom2": 68.5, "formula": "Al40As48Ga32N72Ni26", "electron_barrier_eV": 2.08, "hole_barrier_eV": 2.1, "interface_energy_J_per_m2": 2.09, "rough_electron_barrier_at_the_opposite_face_eV": 1.31, "k_mesh": [4, 4, 1], "largest_force_eV_per_angstrom": 0.019, "relaxation_settled": true, "thickest_mixed_layer_angstrom": 0.0, "contact_atoms": 74, "contact_atoms_over_3.6_angstrom_from_the_semiconductors": 54, "structure_from_the_learned_potential": {"lattice_angstrom": [[-3.145, 5.448, 0.0], [-7.864, -8.172, 0.0], [0.306, 1.642, 40.916]], "species": ["As", "As", "As", "As", "As", "As", "As", "As", "Ni", "Ni", "Ni", "Ni", "As", "As", "As", "As", "Al", "Al", "Al", "Al", "Al", "Al", "N", "N", "N", "N", "N", "N", "N", "N", "Al", "Al", "Ga", "Ga", "Ga", "Ga", "Ga", "Ga", "Ga", "Ga", "N", "N", "N", "N", "N", "N", "N", "N", "Al", "Al", "Al", "Al", "Al", "Al", "Al", "Al", "N", "N", "N", "N", "N", "N", "N", "N", "Ga", "Ga", "Ga", "Ga", "Ga", "Ga", "Ga", "Ga", "N", "N", "N", "N", "N", "N", "N", "N", "Al", "Al", "Al", "Al", "Al", "Al", "Al", "Al", "N", "N", "N", "N", "N", "N", "N", "N", "Ga", "Ga", "Ga", "Ga", "Ga", "Ga", "Ga", "Ga", "N", "N", "N", "N", "N", "N", "N", "N", "Al", "Al", "Al", "Al", "Al", "Al", "Al", "Al", "N", "N", "N", "N", "N", "N", "N", "N", "Ga", "Ga", "Ga", "Ga", "Ga", "Ga", "Ga", "Ga", "N", "N", "N", "N", "N", "N", "N", "N", "Al", "Al", "Al", "Al", "Al", "Al", "Al", "Al", "N", "N", "N", "N", "N", "N", "N", "N", "As", "Ni", "As", "As", "Ni", "As", "Ni", "Ni", "Ni", "Ni", "As", "As", "As", "As", "As", "As", "As", "As", "Ni", "Ni", "Ni", "Ni", "As", "As", "As", "As", "As", "As", "As", "As", "Ni", "Ni", "Ni", "Ni", "As", "As", "As", "As", "As", "As", "As", "As", "Ni", "Ni", "Ni", "Ni", "As", "As", "As", "As", "As", "As", "As", "As", "Ni", "Ni", "Ni", "Ni"], "cartesian_positions_angstrom": [[-9.067, -1.498, -15.516], [-4.754, -3.512, -15.539], [-2.419, 3.341, -15.522], [-3.613, -0.034, -15.515], [-0.868, 0.649, -14.018], [-7.492, -4.256, -14.014], [-5.201, 2.719, -13.993], [-6.324, -0.849, -13.955], [-8.197, -2.06, -13.356], [-3.859, -4.059, -13.416], [-1.571, 2.86, -13.347], [-2.767, -0.478, -13.324], [-5.694, -5.316, -12.731], [-10.084, -3.144, -12.65], [-4.482, -1.87, -12.698], [-3.407, 1.752, -12.571], [-3.112, -0.068, -10.592], [-1.6, 2.719, -10.615], [-10.954, -2.752, -10.382], [-4.619, 2.626, -10.403], [-6.29, -5.398, -10.383], [-4.701, -2.679, -10.394], [-1.554, 0.889, -10.001], [-3.053, -1.864, -9.919], [-7.903, -4.49, -10.019], [-3.118, 3.602, -9.854], [-4.708, -4.485, -9.842], [-4.705, 0.803, -9.896], [-9.434, -1.76, -9.845], [-6.34, -1.809, -9.949], [-7.938, -2.658, -10.605], [-6.324, 0.019, -10.354], [-1.569, 0.908, -7.968], [-3.11, -1.823, -7.92], [-3.131, 3.616, -7.891], [-7.89, -4.523, -7.972], [-4.719, -4.52, -7.859], [-9.434, -1.8, -7.886], [-4.706, 0.869, -7.895], [-6.319, -1.823, -7.916], [-7.873, -2.731, -7.277], [-6.297, -0.011, -7.275], [-0.007, -0.001, -7.292], [-1.556, 2.708, -7.294], [-3.119, -0.011, -7.292], [-4.707, 2.692, -7.279], [-6.314, -5.419, -7.291], [-4.717, -2.691, -7.292], [-7.866, -2.728, -5.366], [-6.29, -0.004, -5.361], [-4.712, 2.714, -5.368], [-6.301, -5.44, -5.374], [-4.715, -2.713, -5.371], [-3.132, -0.004, -5.374], [-9.428, -5.455, -5.378], [-0.003, -0.001, -5.377], [-9.439, -1.812, -4.827], [-4.72, -4.536, -4.829], [-3.139, -1.82, -4.821], [-7.868, -4.539, -4.815], [-6.293, -1.819, -4.819], [-4.713, 0.897, -4.822], [-3.141, 3.627, -4.827], [-1.57, 0.906, -4.818], [-9.436, -1.816, -2.846], [-4.718, -4.54, -2.846], [-3.145, -1.816, -2.846], [-7.864, -4.54, -2.846], [-6.291, -1.816, -2.846], [-4.718, 0.908, -2.846], [-3.145, 3.632, -2.846], [-1.573, 0.908, -2.846], [-7.864, -2.724, -2.178], [-6.291, 0.0, -2.178], [-4.718, 2.724, -2.178], [-6.291, -5.448, -2.178], [-4.718, -2.724, -2.178], [-3.145, 0.0, -2.178], [-9.436, -5.448, -2.178], [0.0, 0.0, -2.178], [-7.864, -2.724, -0.286], [-6.291, 0.0, -0.286], [-4.718, 2.724, -0.286], [-6.291, -5.448, -0.286], [-4.718, -2.724, -0.286], [-3.145, 0.0, -0.286], [-9.436, -5.448, -0.286], [0.0, 0.0, -0.286], [-9.436, -1.816, 0.286], [-4.718, -4.54, 0.286], [-3.145, -1.816, 0.286], [-7.864, -4.54, 0.286], [-6.291, -1.816, 0.286], [-4.718, 0.908, 0.286], [-3.145, 3.632, 0.286], [-1.573, 0.908, 0.286], [-9.436, -1.816, 2.252], [-4.718, -4.54, 2.252], [-3.145, -1.816, 2.252], [-7.864, -4.54, 2.252], [-6.291, -1.816, 2.252], [-4.718, 0.908, 2.252], [-3.145, 3.632, 2.252], [-1.573, 0.908, 2.252], [-7.864, -2.724, 2.919], [-6.291, 0.0, 2.919], [-4.718, 2.724, 2.919], [-6.291, -5.448, 2.919], [-4.718, -2.724, 2.919], [-3.145, 0.0, 2.919], [-9.436, -5.448, 2.919], [0.0, 0.0, 2.919], [-7.869, -2.725, 4.808], [-6.288, 0.007, 4.808], [-4.709, 2.725, 4.811], [-6.295, -5.448, 4.807], [-4.714, -2.721, 4.805], [-3.136, -0.0, 4.809], [-9.439, -5.452, 4.814], [-0.002, -0.0, 4.817], [-9.444, -1.816, 5.39], [-4.725, -4.537, 5.372], [-3.135, -1.815, 5.39], [-7.874, -4.545, 5.39], [-6.293, -1.816, 5.359], [-4.702, 0.909, 5.383], [-3.141, 3.632, 5.41], [-1.572, 0.907, 5.421], [-6.294, -1.801, 7.3], [-3.121, -1.82, 7.346], [-7.884, -4.553, 7.345], [-4.739, -4.529, 7.326], [-9.456, -1.81, 7.35], [-1.568, 0.901, 7.395], [-4.684, 0.907, 7.338], [-3.14, 3.634, 7.379], [-6.286, 0.02, 7.922], [-7.863, -2.724, 7.969], [-4.723, -2.698, 7.964], [-4.705, 2.712, 8.037], [-6.314, -5.44, 8.014], [-7.86, -8.176, 8.069], [-3.134, -0.022, 8.076], [-1.58, 2.718, 8.094], [-6.258, 0.106, 9.783], [-7.892, -2.683, 9.829], [-4.73, -2.727, 9.833], [-4.634, 2.667, 9.937], [-6.277, -5.457, 9.917], [-1.646, 2.746, 10.002], [-3.184, -0.041, 9.988], [-10.961, -2.769, 9.978], [-4.72, -4.505, 10.306], [-6.285, -1.742, 10.323], [-4.711, 0.864, 10.52], [-7.885, -4.498, 10.491], [-9.408, -1.806, 10.461], [-3.183, 3.636, 10.614], [-3.143, -1.916, 10.508], [-1.582, 0.884, 10.547], [-6.57, -1.272, 12.14], [-4.415, -4.577, 12.202], [-2.935, -2.612, 12.308], [-7.971, -4.27, 12.406], [-8.783, -1.753, 12.349], [-1.451, 0.629, 12.425], [-5.183, 0.54, 12.893], [-3.968, 3.809, 12.926], [-6.213, -3.149, 13.348], [-7.622, -6.37, 13.36], [-3.318, 1.628, 13.705], [-9.978, -3.178, 13.798], [-4.511, -1.627, 13.859], [-5.628, -5.374, 13.968], [-6.058, 0.891, 15.126], [-1.698, -1.158, 15.145], [-7.192, -2.554, 15.353], [-8.444, -5.866, 15.381], [-2.466, 1.103, 15.923], [-9.131, -3.655, 16.015], [-3.582, -2.305, 15.948], [-7.888, -0.324, 16.064], [-4.336, -0.057, 16.686], [-3.172, 3.341, 16.69], [-5.441, -3.501, 16.797], [-6.682, -6.874, 16.79], [-1.589, 0.621, 18.095], [-8.26, -4.142, 18.171], [-2.738, -2.812, 18.105], [-7.052, -0.791, 18.189], [-4.015, 3.821, 18.855], [-7.555, -6.401, 18.91], [-5.171, 0.394, 18.866], [-6.34, -3.026, 18.922], [-3.294, 1.577, 19.609], [-9.996, -3.196, 19.644], [-4.445, -1.851, 19.622], [-5.642, -5.274, 19.66], [-1.73, -1.146, 21.011], [-8.415, -5.915, 21.045], [-6.034, 0.864, 21.023], [-7.21, -2.545, 21.054], [-2.442, 1.098, 21.767], [-9.124, -3.673, 21.785], [-3.595, -2.34, 21.769], [-7.921, -0.302, 21.792], [-4.313, -0.09, 22.52], [-3.163, 3.35, 22.519], [-5.481, -3.501, 22.536], [-6.694, -6.868, 22.54], [-1.593, 0.635, 23.929], [-8.261, -4.152, 23.928], [-2.722, -2.827, 23.92], [-7.045, -0.795, 23.93], [-4.018, 3.85, 24.667], [-7.558, -6.386, 24.681], [-5.165, 0.378, 24.674], [-6.344, -3.044, 24.674]]}, "structure_relaxed_in_r2scan": {"lattice_angstrom": [[-3.145, 5.448, 0.0], [-7.864, -8.172, 0.0], [0.364, 1.804, 40.941]], "species": ["As", "As", "As", "As", "As", "As", "As", "As", "Ni", "Ni", "Ni", "Ni", "As", "As", "As", "As", "Al", "Al", "Al", "Al", "Al", "Al", "N", "N", "N", "N", "N", "N", "N", "N", "Al", "Al", "Ga", "Ga", "Ga", "Ga", "Ga", "Ga", "Ga", "Ga", "N", "N", "N", "N", "N", "N", "N", "N", "Al", "Al", "Al", "Al", "Al", "Al", "Al", "Al", "N", "N", "N", "N", "N", "N", "N", "N", "Ga", "Ga", "Ga", "Ga", "Ga", "Ga", "Ga", "Ga", "N", "N", "N", "N", "N", "N", "N", "N", "Al", "Al", "Al", "Al", "Al", "Al", "Al", "Al", "N", "N", "N", "N", "N", "N", "N", "N", "Ga", "Ga", "Ga", "Ga", "Ga", "Ga", "Ga", "Ga", "N", "N", "N", "N", "N", "N", "N", "N", "Al", "Al", "Al", "Al", "Al", "Al", "Al", "Al", "N", "N", "N", "N", "N", "N", "N", "N", "Ga", "Ga", "Ga", "Ga", "Ga", "Ga", "Ga", "Ga", "N", "N", "N", "N", "N", "N", "N", "N", "Al", "Al", "Al", "Al", "Al", "Al", "Al", "Al", "N", "N", "N", "N", "N", "N", "N", "N", "As", "Ni", "As", "As", "Ni", "As", "Ni", "Ni", "Ni", "Ni", "As", "As", "As", "As", "As", "As", "As", "As", "Ni", "Ni", "Ni", "Ni", "As", "As", "As", "As", "As", "As", "As", "As", "Ni", "Ni", "Ni", "Ni", "As", "As", "As", "As", "As", "As", "As", "As", "Ni", "Ni", "Ni", "Ni", "As", "As", "As", "As", "As", "As", "As", "As", "Ni", "Ni", "Ni", "Ni"], "cartesian_positions_angstrom": [[-9.04, -1.606, -15.532], [-4.73, -3.614, -15.559], [-2.436, 3.295, -15.541], [-3.644, -0.064, -15.541], [-0.843, 0.611, -14.014], [-7.417, -4.338, -14.01], [-5.196, 2.696, -14.002], [-6.256, -0.929, -13.994], [-8.163, -2.15, -13.359], [-3.815, -4.17, -13.422], [-1.577, 2.822, -13.368], [-2.79, -0.509, -13.359], [-5.651, -5.428, -12.712], [-10.096, -3.207, -12.656], [-4.466, -1.982, -12.711], [-3.437, 1.702, -12.591], [-3.113, -0.063, -10.6], [-1.59, 2.726, -10.643], [-10.957, -2.754, -10.395], [-4.618, 2.626, -10.432], [-6.294, -5.4, -10.382], [-4.715, -2.665, -10.396], [-1.552, 0.895, -9.987], [-3.055, -1.861, -9.912], [-7.9, -4.486, -9.994], [-3.121, 3.603, -9.851], [-4.721, -4.475, -9.836], [-4.716, 0.809, -9.891], [-9.44, -1.764, -9.841], [-6.347, -1.78, -9.943], [-7.929, -2.65, -10.633], [-6.337, 0.051, -10.471], [-1.569, 0.913, -7.988], [-3.107, -1.82, -7.938], [-3.133, 3.615, -7.911], [-7.889, -4.513, -7.988], [-4.717, -4.512, -7.885], [-9.435, -1.799, -7.904], [-4.714, 0.868, -7.925], [-6.325, -1.801, -7.95], [-7.869, -2.723, -7.27], [-6.302, -0.001, -7.259], [-0.008, -0.0, -7.283], [-1.554, 2.713, -7.286], [-3.121, -0.005, -7.286], [-4.708, 2.692, -7.27], [-6.313, -5.415, -7.282], [-4.722, -2.68, -7.288], [-7.866, -2.724, -5.376], [-6.294, -0.0, -5.368], [-4.715, 2.715, -5.376], [-6.302, -5.435, -5.382], [-4.721, -2.708, -5.384], [-3.136, -0.001, -5.385], [-9.43, -5.452, -5.386], [-0.005, 0.002, -5.385], [-9.44, -1.809, -4.816], [-4.723, -4.53, -4.816], [-3.142, -1.817, -4.812], [-7.87, -4.536, -4.804], [-6.296, -1.815, -4.805], [-4.715, 0.9, -4.809], [-3.143, 3.63, -4.816], [-1.572, 0.909, -4.808], [-9.436, -1.816, -2.846], [-4.718, -4.54, -2.846], [-3.145, -1.816, -2.846], [-7.864, -4.54, -2.846], [-6.291, -1.816, -2.846], [-4.718, 0.908, -2.846], [-3.145, 3.632, -2.846], [-1.573, 0.908, -2.846], [-7.864, -2.724, -2.178], [-6.291, 0.0, -2.178], [-4.718, 2.724, -2.178], [-6.291, -5.448, -2.178], [-4.718, -2.724, -2.178], [-3.145, 0.0, -2.178], [-9.436, -5.448, -2.178], [0.0, 0.0, -2.178], [-7.864, -2.724, -0.286], [-6.291, 0.0, -0.286], [-4.718, 2.724, -0.286], [-6.291, -5.448, -0.286], [-4.718, -2.724, -0.286], [-3.145, 0.0, -0.286], [-9.436, -5.448, -0.286], [0.0, 0.0, -0.286], [-9.436, -1.816, 0.286], [-4.718, -4.54, 0.286], [-3.145, -1.816, 0.286], [-7.864, -4.54, 0.286], [-6.291, -1.816, 0.286], [-4.718, 0.908, 0.286], [-3.145, 3.632, 0.286], [-1.573, 0.908, 0.286], [-9.436, -1.816, 2.252], [-4.718, -4.54, 2.252], [-3.145, -1.816, 2.252], [-7.864, -4.54, 2.252], [-6.291, -1.816, 2.252], [-4.718, 0.908, 2.252], [-3.145, 3.632, 2.252], [-1.573, 0.908, 2.252], [-7.864, -2.724, 2.919], [-6.291, 0.0, 2.919], [-4.718, 2.724, 2.919], [-6.291, -5.448, 2.919], [-4.718, -2.724, 2.919], [-3.145, 0.0, 2.919], [-9.436, -5.448, 2.919], [0.0, 0.0, 2.919], [-7.875, -2.727, 4.814], [-6.294, 0.004, 4.815], [-4.714, 2.722, 4.818], [-6.3, -5.45, 4.814], [-4.72, -2.724, 4.81], [-3.14, -0.003, 4.816], [-9.444, -5.455, 4.818], [-0.005, -0.002, 4.824], [-9.447, -1.818, 5.388], [-4.731, -4.539, 5.367], [-3.141, -1.818, 5.383], [-7.88, -4.547, 5.385], [-6.299, -1.818, 5.355], [-4.708, 0.905, 5.379], [-3.145, 3.63, 5.404], [-1.576, 0.906, 5.417], [-6.3, -1.807, 7.305], [-3.129, -1.826, 7.348], [-7.895, -4.556, 7.347], [-4.743, -4.53, 7.33], [-9.461, -1.814, 7.357], [-1.576, 0.896, 7.4], [-4.691, 0.9, 7.345], [-3.149, 3.628, 7.378], [-6.294, 0.014, 7.914], [-7.868, -2.73, 7.961], [-4.729, -2.702, 7.959], [-4.713, 2.708, 8.024], [-6.321, -5.44, 7.991], [-7.868, -8.183, 8.055], [-3.139, -0.031, 8.064], [-1.59, 2.714, 8.091], [-6.273, 0.09, 9.789], [-7.901, -2.682, 9.833], [-4.749, -2.743, 9.842], [-4.652, 2.66, 9.933], [-6.284, -5.457, 9.898], [-1.654, 2.74, 10.012], [-3.196, -0.049, 9.983], [-10.972, -2.768, 9.975], [-4.727, -4.522, 10.293], [-6.3, -1.752, 10.318], [-4.72, 0.863, 10.473], [-7.899, -4.498, 10.496], [-9.422, -1.806, 10.412], [-3.201, 3.63, 10.601], [-3.158, -1.922, 10.499], [-1.59, 0.873, 10.54], [-6.625, -1.316, 12.146], [-4.401, -4.571, 12.22], [-3.001, -2.643, 12.295], [-7.873, -4.382, 12.416], [-8.865, -1.466, 12.279], [-1.462, 0.596, 12.427], [-5.147, 0.505, 12.888], [-3.914, 3.775, 12.838], [-6.148, -3.173, 13.355], [-7.68, -6.423, 13.413], [-3.284, 1.616, 13.685], [-9.839, -3.204, 13.669], [-4.518, -1.608, 13.852], [-5.637, -5.385, 14.018], [-6.054, 0.896, 15.12], [-1.665, -1.165, 15.123], [-7.157, -2.563, 15.363], [-8.386, -5.852, 15.448], [-2.439, 1.119, 15.921], [-9.099, -3.653, 16.026], [-3.557, -2.296, 15.936], [-7.843, -0.356, 16.09], [-4.321, -0.047, 16.652], [-3.154, 3.356, 16.648], [-5.394, -3.524, 16.789], [-6.653, -6.878, 16.812], [-1.572, 0.646, 18.085], [-8.249, -4.126, 18.182], [-2.702, -2.815, 18.098], [-7.015, -0.829, 18.208], [-3.991, 3.841, 18.833], [-7.527, -6.391, 18.928], [-5.146, 0.378, 18.852], [-6.29, -3.066, 18.93], [-3.278, 1.58, 19.578], [-9.965, -3.193, 19.639], [-4.402, -1.871, 19.602], [-5.583, -5.308, 19.667], [-1.713, -1.123, 21.001], [-8.386, -5.893, 21.056], [-6.0, 0.849, 21.02], [-7.155, -2.574, 21.067], [-2.428, 1.132, 21.749], [-9.101, -3.651, 21.786], [-3.563, -2.343, 21.755], [-7.883, -0.325, 21.799], [-4.277, -0.093, 22.481], [-3.16, 3.385, 22.489], [-5.44, -3.518, 22.525], [-6.692, -6.844, 22.534], [-1.601, 0.712, 23.942], [-8.258, -4.094, 23.951], [-2.684, -2.812, 23.917], [-7.001, -0.797, 23.944], [-3.993, 3.94, 24.643], [-7.52, -6.308, 24.678], [-5.098, 0.407, 24.643], [-6.275, -3.023, 24.675]]}}, {"contact_face": "(001)", "contact_strains_percent": [-0.6, -5.6], "area_angstrom2": 51.4, "formula": "Al30As30Ga24N54Ni16", "electron_barrier_eV": 2.2, "hole_barrier_eV": 1.98, "interface_energy_J_per_m2": 2.22, "rough_electron_barrier_at_the_opposite_face_eV": 0.9, "k_mesh": [6, 4, 1], "largest_force_eV_per_angstrom": 0.06, "relaxation_settled": true, "thickest_mixed_layer_angstrom": 0.0, "contact_atoms": 46, "contact_atoms_over_3.6_angstrom_from_the_semiconductors": 34, "structure_from_the_learned_potential": {"lattice_angstrom": [[4.718, 2.724, 0.0], [-4.718, 8.172, 0.0], [2.296, 0.318, 37.46]], "species": ["As", "As", "Ni", "Ni", "As", "As", "As", "Ni", "As", "As", "Ni", "Al", "N", "Al", "Al", "Al", "N", "N", "N", "N", "Al", "Al", "N", "Ga", "Ga", "Ga", "N", "Ga", "Ga", "N", "N", "N", "N", "N", "Ga", "Al", "Al", "Al", "Al", "Al", "Al", "N", "N", "N", "N", "N", "N", "Ga", "Ga", "Ga", "Ga", "Ga", "Ga", "N", "N", "N", "N", "N", "N", "Al", "Al", "Al", "Al", "Al", "Al", "N", "N", "N", "N", "N", "N", "Ga", "Ga", "Ga", "Ga", "Ga", "Ga", "N", "N", "N", "N", "N", "N", "Al", "Al", "Al", "Al", "Al", "Al", "N", "N", "N", "N", "N", "N", "Ga", "Ga", "Ga", "Ga", "Ga", "Ga", "N", "N", "N", "N", "N", "N", "Al", "Al", "Al", "Al", "Al", "Al", "N", "N", "N", "N", "N", "N", "Ni", "Ni", "As", "As", "As", "Ni", "As", "Ni", "As", "As", "As", "Ni", "Ni", "As", "As", "As", "As", "As", "As", "As", "As", "Ni", "Ni", "Ni", "Ni", "As", "As", "As", "As", "As", "As", "As", "As", "Ni", "Ni"], "cartesian_positions_angstrom": [[-0.22, 8.977, -14.399], [-2.069, 4.491, -14.357], [0.182, 4.603, -14.372], [-2.492, 8.907, -14.367], [2.444, 4.817, -14.203], [-0.036, 0.46, -14.201], [1.222, 2.662, -13.048], [1.243, 8.154, -12.878], [0.012, 6.257, -12.698], [-2.219, 7.306, -12.659], [3.399, 3.778, -12.258], [1.525, 2.704, -10.558], [3.131, 3.618, -10.068], [1.58, 8.168, -10.494], [-1.606, 8.119, -10.411], [-0.0, 5.488, -10.38], [-0.024, 9.064, -9.953], [1.559, 0.915, -9.925], [0.001, 3.65, -9.941], [1.606, 6.355, -9.874], [4.748, 2.696, -10.507], [3.153, 5.473, -10.432], [-1.588, 6.326, -9.805], [1.572, 0.91, -7.931], [0.007, 3.64, -7.926], [-0.003, 9.07, -7.931], [4.718, 2.721, -7.312], [-1.582, 6.346, -7.861], [1.582, 6.362, -7.891], [3.161, 5.439, -7.301], [-1.578, 8.181, -7.285], [1.577, 2.727, -7.311], [0.011, 5.441, -7.273], [-3.164, 5.445, -7.262], [3.15, 3.628, -7.905], [1.568, 8.172, -5.358], [-1.572, 8.177, -5.371], [3.152, 5.445, -5.37], [0.006, 5.445, -5.363], [0.002, -0.004, -5.379], [1.575, 2.722, -5.376], [-0.002, 9.083, -4.821], [-3.15, 9.08, -4.831], [1.58, 6.352, -4.823], [-1.572, 6.357, -4.825], [3.146, 3.628, -4.833], [0.004, 3.627, -4.827], [0.0, 9.08, -2.846], [-3.145, 9.08, -2.846], [1.573, 6.356, -2.846], [-1.573, 6.356, -2.846], [3.145, 3.632, -2.846], [0.0, 3.632, -2.846], [1.573, 8.172, -2.178], [-1.573, 8.172, -2.178], [3.145, 5.448, -2.178], [0.0, 5.448, -2.178], [0.0, 0.0, -2.178], [1.573, 2.724, -2.178], [1.573, 8.172, -0.286], [-1.573, 8.172, -0.286], [3.145, 5.448, -0.286], [0.0, 5.448, -0.286], [0.0, 0.0, -0.286], [1.573, 2.724, -0.286], [0.0, 9.08, 0.286], [-3.145, 9.08, 0.286], [1.573, 6.356, 0.286], [-1.573, 6.356, 0.286], [3.145, 3.632, 0.286], [0.0, 3.632, 0.286], [0.0, 9.08, 2.252], [-3.145, 9.08, 2.252], [1.573, 6.356, 2.252], [-1.573, 6.356, 2.252], [3.145, 3.632, 2.252], [0.0, 3.632, 2.252], [1.573, 8.172, 2.919], [-1.573, 8.172, 2.919], [3.145, 5.448, 2.919], [0.0, 5.448, 2.919], [0.0, 0.0, 2.919], [1.573, 2.724, 2.919], [1.57, 8.17, 4.81], [-1.57, 8.175, 4.817], [3.148, 5.447, 4.815], [0.002, 5.447, 4.801], [0.0, 0.002, 4.808], [1.576, 2.727, 4.808], [0.004, 9.087, 5.393], [-3.15, 9.085, 5.385], [1.568, 6.349, 5.385], [-1.571, 6.349, 5.377], [3.146, 3.629, 5.394], [0.005, 3.636, 5.39], [-1.574, 6.33, 7.326], [1.555, 0.922, 7.339], [0.01, 3.646, 7.346], [1.564, 6.34, 7.344], [3.154, 3.633, 7.359], [0.014, 9.099, 7.36], [-1.584, 8.159, 7.942], [-1.558, 2.735, 7.982], [1.576, 8.148, 7.997], [1.572, 2.731, 8.043], [0.004, 0.023, 8.06], [-0.013, 5.452, 8.069], [-1.548, 8.16, 9.783], [-1.572, 2.72, 9.856], [1.544, 8.068, 9.886], [1.632, 2.777, 9.936], [0.032, 5.47, 9.983], [4.676, 2.763, 9.989], [-0.002, 9.062, 10.316], [-1.641, 6.36, 10.478], [-3.071, 9.096, 10.488], [0.003, 3.63, 10.518], [1.615, 6.285, 10.517], [3.122, 3.706, 10.527], [2.278, 4.991, 12.163], [-0.003, 9.121, 12.224], [-2.368, 6.528, 12.273], [-2.343, 9.003, 12.28], [-0.005, 3.65, 12.481], [-1.154, 5.568, 13.945], [2.173, 6.444, 13.939], [1.116, 1.744, 13.948], [2.505, 3.588, 13.957], [-0.069, 10.644, 13.98], [0.04, 7.569, 13.987], [-0.025, 9.108, 15.807], [2.339, 5.019, 15.822], [0.062, 4.86, 15.822], [-2.31, 8.968, 15.774], [-2.455, 6.517, 15.773], [-0.102, 2.452, 15.823], [2.239, 6.539, 17.629], [-0.104, 10.606, 17.639], [0.064, 7.603, 17.631], [2.432, 3.506, 17.64], [-1.208, 5.708, 17.638], [1.161, 1.608, 17.639], [-0.018, 9.091, 19.459], [2.326, 5.038, 19.45], [0.047, 4.883, 19.481], [-2.304, 8.947, 19.478], [-2.456, 6.519, 19.486], [-0.106, 2.455, 19.469], [2.257, 6.508, 21.315], [-0.129, 10.63, 21.222], [0.044, 7.617, 21.321], [2.424, 3.508, 21.22], [-1.201, 5.695, 21.372], [1.149, 1.618, 21.321]]}, "structure_relaxed_in_r2scan": {"lattice_angstrom": [[4.718, 2.724, 0.0], [-4.718, 8.172, 0.0], [2.204, 0.3, 37.409]], "species": ["As", "As", "Ni", "Ni", "As", "As", "As", "Ni", "As", "As", "Ni", "Al", "N", "Al", "Al", "Al", "N", "N", "N", "N", "Al", "Al", "N", "Ga", "Ga", "Ga", "N", "Ga", "Ga", "N", "N", "N", "N", "N", "Ga", "Al", "Al", "Al", "Al", "Al", "Al", "N", "N", "N", "N", "N", "N", "Ga", "Ga", "Ga", "Ga", "Ga", "Ga", "N", "N", "N", "N", "N", "N", "Al", "Al", "Al", "Al", "Al", "Al", "N", "N", "N", "N", "N", "N", "Ga", "Ga", "Ga", "Ga", "Ga", "Ga", "N", "N", "N", "N", "N", "N", "Al", "Al", "Al", "Al", "Al", "Al", "N", "N", "N", "N", "N", "N", "Ga", "Ga", "Ga", "Ga", "Ga", "Ga", "N", "N", "N", "N", "N", "N", "Al", "Al", "Al", "Al", "Al", "Al", "N", "N", "N", "N", "N", "N", "Ni", "Ni", "As", "As", "As", "Ni", "As", "Ni", "As", "As", "As", "Ni", "Ni", "As", "As", "As", "As", "As", "As", "As", "As", "Ni", "Ni", "Ni", "Ni", "As", "As", "As", "As", "As", "As", "As", "As", "Ni", "Ni"], "cartesian_positions_angstrom": [[-0.17, 9.029, -14.341], [-1.953, 4.47, -14.307], [0.276, 4.612, -14.392], [-2.419, 8.924, -14.382], [2.52, 4.828, -14.23], [0.061, 0.497, -14.174], [1.315, 2.692, -13.024], [1.324, 8.147, -12.923], [0.064, 6.262, -12.738], [-2.174, 7.325, -12.689], [3.443, 3.806, -12.329], [1.533, 2.713, -10.529], [3.128, 3.618, -9.966], [1.572, 8.166, -10.543], [-1.622, 8.126, -10.428], [-0.004, 5.488, -10.41], [-0.033, 9.063, -9.948], [1.544, 0.914, -9.909], [-0.014, 3.649, -9.937], [1.6, 6.355, -9.875], [4.722, 2.701, -10.545], [3.14, 5.455, -10.5], [-1.592, 6.328, -9.814], [1.561, 0.91, -7.943], [-0.004, 3.639, -7.948], [-0.009, 9.072, -7.957], [4.71, 2.718, -7.293], [-1.588, 6.344, -7.889], [1.581, 6.361, -7.92], [3.155, 5.441, -7.283], [-1.583, 8.18, -7.277], [1.57, 2.73, -7.296], [0.006, 5.443, -7.267], [-3.169, 5.445, -7.257], [3.145, 3.631, -7.942], [1.562, 8.171, -5.368], [-1.577, 8.176, -5.38], [3.147, 5.445, -5.379], [0.001, 5.445, -5.373], [-0.005, -0.003, -5.385], [1.57, 2.725, -5.386], [-0.007, 9.082, -4.808], [-3.152, 9.081, -4.819], [1.574, 6.353, -4.81], [-1.575, 6.357, -4.814], [3.142, 3.63, -4.818], [-0.001, 3.629, -4.813], [0.0, 9.08, -2.846], [-3.145, 9.08, -2.846], [1.573, 6.356, -2.846], [-1.573, 6.356, -2.846], [3.145, 3.632, -2.846], [0.0, 3.632, -2.846], [1.573, 8.172, -2.178], [-1.573, 8.172, -2.178], [3.145, 5.448, -2.178], [0.0, 5.448, -2.178], [0.0, 0.0, -2.178], [1.573, 2.724, -2.178], [1.573, 8.172, -0.286], [-1.573, 8.172, -0.286], [3.145, 5.448, -0.286], [0.0, 5.448, -0.286], [0.0, 0.0, -0.286], [1.573, 2.724, -0.286], [0.0, 9.08, 0.286], [-3.145, 9.08, 0.286], [1.573, 6.356, 0.286], [-1.573, 6.356, 0.286], [3.145, 3.632, 0.286], [0.0, 3.632, 0.286], [0.0, 9.08, 2.252], [-3.145, 9.08, 2.252], [1.573, 6.356, 2.252], [-1.573, 6.356, 2.252], [3.145, 3.632, 2.252], [0.0, 3.632, 2.252], [1.573, 8.172, 2.919], [-1.573, 8.172, 2.919], [3.145, 5.448, 2.919], [0.0, 5.448, 2.919], [0.0, 0.0, 2.919], [1.573, 2.724, 2.919], [1.57, 8.17, 4.819], [-1.57, 8.175, 4.825], [3.147, 5.448, 4.824], [0.001, 5.447, 4.808], [-0.001, 0.001, 4.816], [1.575, 2.728, 4.816], [0.004, 9.088, 5.39], [-3.15, 9.086, 5.38], [1.567, 6.35, 5.381], [-1.57, 6.35, 5.372], [3.146, 3.63, 5.389], [0.006, 3.638, 5.385], [-1.573, 6.33, 7.331], [1.556, 0.922, 7.343], [0.011, 3.648, 7.353], [1.562, 6.34, 7.351], [3.155, 3.633, 7.364], [0.014, 9.101, 7.37], [-1.583, 8.159, 7.935], [-1.557, 2.736, 7.968], [1.578, 8.15, 7.985], [1.573, 2.73, 8.031], [0.007, 0.025, 8.048], [-0.014, 5.453, 8.061], [-1.548, 8.166, 9.79], [-1.57, 2.723, 9.855], [1.541, 8.077, 9.885], [1.631, 2.782, 9.938], [0.031, 5.468, 9.995], [4.676, 2.763, 9.991], [-0.002, 9.067, 10.29], [-1.643, 6.363, 10.474], [-3.066, 9.099, 10.486], [0.004, 3.629, 10.5], [1.616, 6.292, 10.489], [3.126, 3.71, 10.504], [2.302, 5.01, 12.185], [-0.006, 9.093, 12.215], [-2.362, 6.513, 12.279], [-2.357, 8.995, 12.287], [-0.073, 3.587, 12.481], [-1.144, 5.557, 13.966], [2.186, 6.432, 13.978], [1.1, 1.74, 13.96], [2.468, 3.595, 13.978], [-0.101, 10.647, 13.961], [0.052, 7.555, 13.977], [-0.024, 9.105, 15.794], [2.34, 5.012, 15.846], [0.062, 4.862, 15.847], [-2.312, 8.967, 15.794], [-2.454, 6.516, 15.8], [-0.103, 2.442, 15.84], [2.243, 6.54, 17.633], [-0.099, 10.597, 17.629], [0.059, 7.601, 17.617], [2.432, 3.498, 17.646], [-1.207, 5.707, 17.663], [1.167, 1.602, 17.658], [-0.013, 9.076, 19.444], [2.323, 5.042, 19.442], [0.05, 4.888, 19.499], [-2.289, 8.935, 19.483], [-2.462, 6.507, 19.501], [-0.119, 2.457, 19.462], [2.247, 6.524, 21.286], [-0.124, 10.632, 21.181], [0.027, 7.598, 21.29], [2.418, 3.494, 21.184], [-1.214, 5.694, 21.396], [1.153, 1.612, 21.297]]}}], "notes_on_the_results": {"notes": ["the search could add or remove atoms at the chemical potentials given, as if from a reservoir, and the interface energy includes what that gained; had the two crystals been their only source, with pure elements left over or the alloy's proportions shifted, the same cells would give 2.11 J/m², or less if those elements reacted in turn"]}, "run_times": ["structure search with the learned potential PET-MAD, 3 runs (101 to 218 atoms): 470 to 857 s each on 16 vCPUs (AMD EPYC, Intel Xeon).", "r²SCAN relaxation in our DFT code, 3 runs (101 to 218 atoms): 269 to 879 s each on 16 vCPUs (Intel Xeon).", "r²SCAN single point in our DFT code (101 atoms): 351 s on 16 vCPUs (Intel Xeon).", "r²SCAN single point in our DFT code (218 atoms): 519 s on 60 vCPUs (Intel Xeon).", "r²SCAN single point in our DFT code (154 atoms): 333 s on 16 vCPUs (Intel Xeon)."]}